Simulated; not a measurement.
{"formula": "Zr2Ru5GeB2", "space_group": "P4/mbm", "property": "electric field gradients and quadrupole couplings", "method": {"name": "r²SCAN", "program": "dft", "known_error": "In our tests on 74 crystals, 83 quadrupole couplings of various elements lay typically 10% from the measured ones, and within 25% four times in five, though small ones can be far off."}, "notes": ["The gradients are for atoms at rest. Vzz is the tensor's principal value of largest size. A coupling is the size of eQVzz/h, for the isotope's tabulated quadrupole moment Q (Stone, IAEA, INDC(NDS)-0833, 2021). A site's number counts its element's sites in the structure's order."], "caution": "Some of these results are doubtful; see the notes after them.", "values": {"sites": {"Zr": {"Vzz_1e21_V_per_m2": -6.24, "asymmetry": 0.47, "isotope": "91Zr", "quadrupole_coupling_size_MHz": 26.6, "highest_NQR_line_MHz": 7.67}, "Ru1": {"Vzz_1e21_V_per_m2": -6.44, "asymmetry": 0.28, "isotope": "101Ru", "quadrupole_coupling_size_MHz": 71.7, "highest_NQR_line_MHz": 21.2}, "Ru2": {"Vzz_1e21_V_per_m2": 3.87, "asymmetry": 0.61, "isotope": "101Ru", "quadrupole_coupling_size_MHz": 43.1, "highest_NQR_line_MHz": 12.2}, "Ge": {"Vzz_1e21_V_per_m2": 7.14, "asymmetry": 0.0, "isotope": "73Ge", "quadrupole_coupling_size_MHz": 33.8, "highest_NQR_line_MHz": 5.64}, "B": {"Vzz_1e21_V_per_m2": 0.09, "asymmetry": 0.05, "Vzz_axis": "at right angles to c", "isotope": "11B", "quadrupole_coupling_size_MHz": 0.088, "highest_NQR_line_MHz": 0.044}}}, "structure": {"cell": {"a": 9.329, "c": 3.054}, "sites": [["Zr", "4g", 0.1752, 0.6752, 0], ["Ru", "2c", 0, 0.5, 0.5], ["Ru", "8j", 0.0696, 0.2142, 0.5], ["Ge", "2a", 0, 0, 0], ["B", "4g", 0.3765, 0.8765, 0]], "relaxed_in": "r²SCAN", "starting_structure": "a calculated one from the Alexandria database"}, "ground_state": {"method": "r²SCAN", "program": "dft", "energy_above_hull_meV_per_atom": 0, "magnetic_order": "none"}, "notes_on_the_results": {"notes": ["Among the atoms of B, Vzz lies along 2 different directions.", "By Löwdin's projections, B's p orbital along the axis of Vzz holds 0.88 electrons, and the two across it 0.86 each on average. These counts move charge from anions to cations, so they compare only between sites with like neighbours, and to about 0.03 electron. In our tests an imbalance of under 0.2 electron followed the gradient poorly.", "At Zr, Ru1, Ru2 and Ge, a coarser mesh of k-points may change the gradient by up to a quarter, or by 0.04 × 10²¹ V/m² where it is small."]}, "run_times": {"this_property": ["r²SCAN single point with electric field gradients, 2 runs (20 atoms): 9 s (324 k-points) and 34 s (700 k-points) on 16 vCPUs.", "r²SCAN single point (20 atoms, 324 k-points): 24 s on 16 vCPUs (Intel Xeon).", "Together these used 18 vCPU-minutes."]}}